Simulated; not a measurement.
{"formula": "PdAu", "space_group": "Pmma", "property": "Mössbauer parameters", "of": {"nucleus": "197Au"}, "method": {"name": "r²SCAN", "program": "dft", "known_error": "Those of linear gold(I) were 11 to 38% too small, and those of square-planar gold(III) up to 1.9 mm/s off, most of all where the measured one is near zero."}, "notes": ["Spin–orbit coupling is left out, which can move the gradients at and beside Au. In our tests it moved some heavy elements' by next to nothing, and Bi's in Bi₂Se₃ by over half.", "Where the asymmetry is near 1, the signs and Vzz's axis say little."], "caution": "The crystal's structure or ground state is in some doubt; see the notes after the results.", "values": {"sites": {"Au": {"isomer_shift_mm_per_s": null, "quadrupole_splitting_mm_per_s": 0.14, "Vzz_1e21_V_per_m2": 1.2, "asymmetry": 0.86, "Vzz_axis": "along a"}}}, "structure": {"cell": {"a": 4.71, "b": 2.846, "c": 4.844}, "sites": [["Pd", "2e", 0.25, 0, 0.1764], ["Au", "2f", 0.25, 0.5, 0.6795]], "relaxed_in": "r²SCAN", "starting_structure": "a calculated one from the Alexandria database"}, "ground_state": {"method": "r²SCAN", "program": "dft", "energy_above_hull_meV_per_atom": 28, "magnetic_order": "none"}, "notes_on_the_results": {"notes": ["The parameters are for atoms at rest. Velocities are for the γ ray of 77.3 keV. The splitting has the sign of eQVzz, for the ground level's tabulated quadrupole moment Q of +547 mb (Stone, IAEA, INDC(NDS)-0833, 2021).", "At Au the isomer shift comes out as +0.32 mm/s.", "By Löwdin's projections in the DFT code, Au's d orbitals hold 9.74 electrons, and dxy + dx²−y² − (dxz + dyz)/2 − dz² is −0.02, with z along the axis of Vzz. These counts move charge from anions to cations, so they compare only between sites with like neighbours, and to about 0.03 electron. A positive imbalance makes Vzz more positive, but uneven p orbitals, which aren't counted, often outweigh it.", "The isomer shift is against a source in Pt, from the density at the nucleus by a straight line that is fitted to the measured shifts of 12 sites. It misses those by nearly a fifth of their range, so the shift isn't given as a value.", "The remaining notes are on the crystal's structure and ground state.", "The crystal lies 28 meV per atom above another structure of this formula, one from our own calculations in space group I4_1/amd."]}, "run_times": {"this_property": ["r²SCAN single point with electric field gradients (4 atoms, 15,232 k-points): 42 s on 16 vCPUs (Intel Xeon).", "r²SCAN single point with electric field gradients on a coarser k-mesh as a check (4 atoms, 5,760 k-points): 2.1 min on 4 vCPUs (Intel Xeon).", "r²SCAN single point (4 atoms, 3,200 k-points): 33 s on 4 vCPUs (AMD EPYC).", "Together these used 22 vCPU-minutes."]}}